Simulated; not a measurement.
{"formula": "Ca2Ga2Se2S3", "space_group": "P-3m1", "property": "Seebeck coefficient against doping and temperature", "of": {"carriers": "holes"}, "method": {"name": "Boltzmann equation at a constant relaxation time, on r²SCAN's bands with spin–orbit coupling and without rVV10", "program": "The DFT code and BoltzTraP2 26.3.1", "known_error": "In our only tests with gaps over 1 eV in r²SCAN, on three oxides and TiCoSb, whose gaps reach 2.2 eV, it fell short of all 14 measured coefficients, typically by a third. Our checks add no k-points between the lines that a note describes, so a value can occasionally be off by several times what they show, above all where many bands cross near an edge, as in a supercell."}, "notes": ["Each mass is that of one parabolic band with as many holes and the same conductivity or Seebeck coefficient.", "While one sign of carrier conducts, the coefficient depends on how the relaxation time changes with energy, and not on its length. The second set of values has scattering in proportion to the density of states, which in doped crystals missed measurements by more, nearly always falling short, and sometimes had the wrong sign.", "The highest power factor is sought among the dopings of 10¹⁷ to 10²¹ per cm³ that give the coefficient the carriers' own sign, and leave the Fermi level within 0.5 eV of the gap.", "Doping only moves the Fermi level in the static crystal's bands, which is crude at 10²¹ per cm³. Phonon drag and polarons are left out, and whether the crystal can be so doped or so heated isn't calculated.", "The remaining notes are on the crystal's structure and ground state.", "The gap in r²SCAN+rVV10 is typically 20 to 30% too narrow, by our tests."], "caution": "Some of these results are doubtful; see the notes after them.", "structure": {"cell": {"a": 3.933, "c": 16.138}, "sites": [["Ca", "2d", "1/3", "2/3", 0.1033], ["Ga", "2d", "1/3", "2/3", 0.6662], ["Se", "2d", "1/3", "2/3", 0.3991], ["S", "1a", 0, 0, 0], ["S", "2d", "1/3", "2/3", 0.8012]], "relaxed_in": "r²SCAN+rVV10", "starting_structure": "a calculated one, made by putting other elements into a structure from the Materials Project or the Crystallography Open Database and relaxing it with the learned potential PET-OMat"}, "values": {"net_doping_per_cm3": [1e+18, 1e+19, 1e+20, 1e+21], "seebeck_coefficient_microvolt_per_K": {"300 K": [531, 336, 165, 36], "600 K": [633, 436, 244, 70], "900 K": [678, 482, 286, 105]}, "seebeck_coefficient_with_scattering_by_density_of_states_microvolt_per_K": {"300 K": [480, 284, 117, 27], "600 K": [588, 391, 206, 46], "900 K": [597, 441, 248, 62]}, "seebeck_coefficient_by_axis_microvolt_per_K": {"a": {"300 K": [531, 336, 165, 36], "600 K": [633, 435, 243, 69], "900 K": [676, 481, 285, 102]}, "c": {"300 K": [533, 348, 240, 95], "600 K": [768, 571, 380, 176], "900 K": [833, 653, 454, 245]}}, "conductivity_over_relaxation_time_1e18_per_ohm_m_s": {"300 K": [0.02, 0.19, 1.7, 17], "600 K": [0.018, 0.18, 1.7, 16], "900 K": [0.017, 0.17, 1.6, 15]}, "conductivity_over_relaxation_time_by_axis_1e18_per_ohm_m_s": {"a": {"300 K": [0.029, 0.29, 2.6, 25], "600 K": [0.026, 0.26, 2.6, 24], "900 K": [0.025, 0.25, 2.4, 22]}, "c": {"300 K": [0.00015, 0.0014, 0.013, 0.59], "600 K": [0.00025, 0.0025, 0.028, 0.77], "900 K": [0.00049, 0.0049, 0.053, 1.0]}}, "undoped_seebeck_coefficient_microvolt_per_K": {"600 K": -866, "900 K": -583}, "undoped_seebeck_coefficient_with_scattering_by_density_of_states_microvolt_per_K": {"600 K": -1095, "900 K": -743}, "undoped_seebeck_coefficient_by_axis_microvolt_per_K": {"a": {"600 K": -849, "900 K": -577}, "c": {"600 K": -1096, "900 K": -696}}, "undoped_conductivity_over_relaxation_time_1e18_per_ohm_m_s": {"600 K": 1.8e-05, "900 K": 0.0021}, "undoped_conductivity_over_relaxation_time_by_axis_1e18_per_ohm_m_s": {"a": {"600 K": 2.5e-05, "900 K": 0.0029}, "c": {"600 K": 3.7e-06, "900 K": 0.00032}}, "undoped_carriers_of_each_sign_per_cm3": {"600 K": 120000000000000.0, "900 K": 1.5e+16}, "fermi_level_below_the_valence_band_top_eV": {"300 K": [-0.1, -0.04, 0.04, 0.23], "600 K": [-0.25, -0.13, 0.0, 0.23], "900 K": [-0.43, -0.25, -0.06, 0.2]}, "conductivity_mass_in_electron_masses": {"300 K": [1.4, 1.5, 1.6, 1.7], "600 K": [1.6, 1.6, 1.6, 1.8], "900 K": [1.7, 1.7, 1.7, 1.9]}, "seebeck_mass_in_electron_masses": {"300 K": [1.3, 1.4, 1.5, 1.2], "600 K": [1.5, 1.5, 1.5, 1.2], "900 K": [1.4, 1.4, 1.4, 1.3]}, "highest_power_factor_over_relaxation_time_1e10_W_per_m_K2_s": {"300 K": 5.5, "600 K": 13, "900 K": 19}, "doping_at_that_power_factor_per_cm3": {"300 K": 3e+20, "600 K": 3e+20, "900 K": 4e+20}, "seebeck_coefficient_at_that_power_factor_microvolt_per_K": {"300 K": 112, "600 K": 154, "900 K": 164}, "gap_of_these_bands_eV": 1.3}, "ground_state": {"method": "r²SCAN+rVV10", "program": "dft", "energy_above_hull_meV_per_atom": 35, "magnetic_order": "none"}, "notes_on_the_results": {"notes": ["The bands have a gap of 1.30 eV, against a gap of 1.33 eV without spin–orbit coupling.", "The sums count the calculated bands' states within 1.2 eV of the band edges, with BoltzTraP2's limit on the Fermi function's argument (fd._FD_XMAX) set to 60. For the second set, our script finds the mean squared velocity at each energy in bins of 0.005 meV, on up to eight randomly shifted k-meshes.", "BoltzTraP2 interpolated the bands from 463 k-points that symmetry leaves distinct, and misses further points near the edges by about 1 meV. The crystal's lattice planes lie up to 16.1 Å apart, so each k-point near a band edge was put on a line of 16 across the zone, at right angles to those planes. As a check, the sums were repeated with lines of half as many, and with a Fourier series that is smoother from one line to the next, each time with other random shifts. That changes the given tables of Seebeck coefficients and conductivities by 2% or less, with a coefficient's size taken as at least 86 μV/K and at most 500.", "At 900 K and light doping, the undoped crystal's own electrons and holes shrink the second set's values. Those values then hang on the gap.", "The undoped values hang on the gap, and the coefficient above all on the assumption that electrons and holes have the same relaxation time. At 600 and 900 K they hold only for a perfect crystal, since a real one's defects can outnumber so few carriers. At 300 K so few carriers cross the gap that they aren't given.", "The values without an axis are for grains of all orientations side by side. It can conduct under 5% as well along c as it does at best, so the coefficient there is of little use, and a few carriers of the other sign can set it."]}, "run_times": {"this_property": ["r²SCAN single point, 2 runs (9 atoms): 5 s (225 k-points) and 7 s (72 k-points) on 4 vCPUs.", "r²SCAN single point with band energies, 2 runs (9 atoms, 72 k-points): 4 s (bands at 3 k-points) and 9 s (bands at 55 k-points) on 4 vCPUs (AMD EPYC 9R45).", "r²SCAN+SOC single point with band energies, 3 runs (9 atoms, 72 k-points): from 7 s (bands at 21 k-points) to 9 s (bands at 27 k-points) on 16 vCPUs (AMD EPYC), summing to 24 s.", "r²SCAN+SOC single point with band energies (9 atoms, 72 k-points, bands at 3 k-points): 18 s on 4 vCPUs (AMD EPYC).", "r²SCAN+SOC single point with band energies, 2 runs (9 atoms, 72 k-points, bands at 203 k-points): 2.1 to 2.2 min each on 16 vCPUs (Intel Xeon).", "BoltzTraP2, band interpolation and Boltzmann transport, 3 runs (9 atoms, 10 bands): from 32 s (239 irreducible k-points) to 36 s (463 irreducible k-points) on 4 vCPUs (AMD EPYC), summing to 1.7 min.", "Together these used 86 vCPU-minutes."]}}